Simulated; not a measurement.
{"formula": "C6H8AgIN2", "space_group": "P-1", "property": "band gap under pressure", "method": {"name": "r²SCAN+rVV10, from cells of slightly less and more volume with the shape and atoms relaxed, at 0 K", "program": "dft", "known_error": "In our tests of r²SCAN on nine mostly stiff crystals without moments, the gap's dE/d ln V was on average 1.0 eV from the measured one and its dE/dP 7 meV per GPa, though a soft crystal's error per GPa can be many times that."}, "notes": ["Its molecules, chains or layers are only weakly bound to one another, so the modulus, and any slope per GPa, is rough.", "The slopes leave out spin–orbit coupling, which can change them.", "The remaining notes are on the crystal's structure and ground state.", "r²SCAN+rVV10 puts Cu's and Ag's filled d levels too high, so such a compound's gap is typically 0.6 to 1.1 eV too narrow, and can close."], "caution": "Some of these results are doubtful; see the notes after them.", "values": {"gap_slope_with_pressure_meV_per_GPa": -51.8, "gap_slope_with_log_volume_eV": 0.62, "least_direct_gap_slope_with_log_volume_eV": 0.43, "hydrostatic_bulk_modulus_GPa": 12.0}, "structure": {"cell": {"a": 4.496, "b": 9.459, "c": 10.604, "alpha": 111.92, "beta": 94.2, "gamma": 96.03}, "sites": [["Ag", "2i", 0.2349, 0.028, 0.4236], ["C", "2i", 0.1583, 0.2194, 0.1358], ["C", "2i", 0.3073, 0.3448, 0.2474], ["C", "2i", 0.3807, 0.6007, 0.9064], ["C", "2i", 0.4596, 0.7807, 0.1565], ["C", "2i", 0.4576, 0.563, 0.7745], ["C", "2i", 0.4592, 0.2709, -0.0126], ["N", "2i", 0.2308, 0.1821, 0.0085], ["N", "2i", 0.3325, 0.9263, 0.197], ["H", "2i", -0.0299, 0.1456, 0.1483], ["H", "2i", 0.1427, 0.9114, 0.1309], ["H", "2i", 0.1961, 0.5323, 0.9272], ["H", "2i", 0.238, 0.3694, 0.3482], ["H", "2i", 0.2956, 0.6935, 0.1671], ["H", "2i", 0.335, 0.4639, 0.6901], ["H", "2i", 0.3401, 0.2026, 0.7712], ["H", "2i", 0.4835, 1.0082, 0.187], ["I", "2i", 0.1854, 0.7631, 0.496]], "relaxed_in": "r²SCAN+rVV10", "starting_structure": "a measured one from the Crystallography Open Database"}, "ground_state": {"method": "r²SCAN+rVV10", "program": "dft", "energy_above_hull_meV_per_atom": 175, "band_gap_eV": 2.62, "band_gap_with_spin_orbit_eV": 2.52, "magnetic_order": "none"}, "notes_on_the_results": {"notes": ["With 2% less and more volume (steps of 0.02 in ln V), and the shape and atoms relaxed, the pressure changes by +0.26 and −0.22 GPa, which is a bulk modulus of 12.0 GPa. Each 1% of volume changes a by 0.24%, b by 0.43% and c by 0.51%, and the angles too.", "The r²SCAN+rVV10 gap changes by −15 meV when squeezed and by +10 meV when stretched, so dE/d ln V is 0.62 eV and dE/dP is −51.8 meV per GPa.", "The least direct gap changes by −11 meV when squeezed and by +6 meV when stretched, so its dE/d ln V is 0.43 eV and its dE/dP is −35.8 meV per GPa. The two sides differ, so that slope is rough.", "A slope of under 1 eV in the volume is within the method's error, so even its sign is unsure.", "The remaining notes are on the crystal's structure and ground state.", "The crystal's relaxation moved far from the starting structure.", "Its volume ends 7% smaller and its cell's b ends 8% shorter than in the measured structure from which it began. The calculation leaves out thermal and zero-point expansion."]}, "run_times": {"this_property": ["r²SCAN+rVV10 relaxation in a fixed cell, 11 runs (36 atoms, 112 k-points): from 20 s (1 step) to 88 s (11 steps) on 16 vCPUs (AMD EPYC), summing to 10 min.", "r²SCAN+rVV10 single point with band energies, 3 runs (36 atoms, bands at 70 k-points): from 11 s (24 k-points) to 14 s (30 k-points) on 16 vCPUs (AMD EPYC), summing to 37 s.", "Together these used 3.0 vCPU-hours."]}}